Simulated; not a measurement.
{"series": "Co(tmeda)Cl2* + Al* → Co(tmeda)Cl* + AlCl* (tmeda is tetramethylethylenediamine, C6H16N2), on the clean faces of conductors", "what_changes": "the face", "about": "These values are gathered from the members' own records, and the series may have further members that aren't given here. A pair of members is compared in the methods that have both. The methods disagree on it if two put it in opposite orders, each by more than any stated margin, and it's otherwise too close to tell if one is within that margin. Signs are counted likewise. A percentage is null where the mean size is within the margin. Agreement between methods doesn't show that they're right.", "quantities": [{"quantity": "the reaction's energy, in eV", "methods_and_checks": ["Plane-wave PAW DFT. rev-vdW-DF2 made the structures and vibrations, from starts that learned potentials proposed, and r²SCAN+rVV10, optB88-vdW and RPBE are single points on those structures. optB88-vdW is close kin to rev-vdW-DF2, so their agreement shows little, and RPBE has no dispersion, so it binds large fragments too weakly. A star marks what is adsorbed. Each fragment is alone in its cell on a clean face, where a film that grows is crowded and rough. Energies are electronic, with no zero-point energy unless they say so. Against 9 binding energies of H, O and small molecules on Ru, Rh and Ir, derived from measurements, the mean absolute error was 0.33 eV (29% of the mean size) in rev-vdW-DF2, 0.49 (43%) in r²SCAN+rVV10, 0.33 (29%) in optB88-vdW and 0.29 (25%) in RPBE. In rev-vdW-DF2, all of them were too strong. RPBE's error is mostly that of NH₃ and two alkanes, which it binds too weakly or not at all. In rev-vdW-DF2, 7 differences between them of over 0.2 eV (0.61 on average) were 25% off, and 100% had the right sign. So rev-vdW-DF2 missed our pass mark (0.2 eV and 25%, with differences under 50% off and 85% right in sign). Trends between faces are barely tested. No measured case had a halogen, a precursor or a large ligand, or was on Mo or a compound. In all 26 whole reactions that were checked against tabulated enthalpies (of metal halides, carbonyls and RuO₄), all four methods put the way from the gaseous precursor to the film too far uphill, by a mean 1.6 to 1.9 eV a molecule (47% to 57% of the mean size). Their spread doesn't show this error, and how it's shared among the steps is unknown."], "members": [{"member": "Co(0001)", "note": "Co(tmeda)Cl2* is 1.76 eV higher in rev-vdW-DF2 in the lowest pose found with no bond past the usual limit. Co(tmeda)Cl* has a pose 0.29 eV lower in rev-vdW-DF2 that counts as broken, though its Co–Cl distance is only 2.90 Å, so its energy depends on where a bond is taken to end.", "rev-vdW-DF2": -0.5, "r²SCAN+rVV10": -0.42, "optB88-vdW": -0.53, "RPBE": -0.95}, {"member": "CoAl(110)", "note": "Co(tmeda)Cl2* has a moment, but r²SCAN+rVV10 would make the whole slab a magnet. So that method ran without spin, and its energy includes rev-vdW-DF2's change with spin, of -0.65 eV. Co(tmeda)Cl2* has a moment in RPBE that differs from rev-vdW-DF2's by over 2 μB, so that energy may include the slab's own magnetism. Co(tmeda)Cl* has a moment, but r²SCAN+rVV10 would make the whole slab a magnet. So that method ran without spin, and its energy includes rev-vdW-DF2's change with spin, of -0.22 eV.", "rev-vdW-DF2": -1.47, "optB88-vdW": -1.5, "RPBE": -1.77}]}, {"quantity": "the barrier, as the rise from the reactants to the highest of them, the top and the products, in eV", "methods_and_checks": ["Plane-wave PAW DFT. rev-vdW-DF2 made the structures and vibrations, from starts that learned potentials proposed, and r²SCAN+rVV10, optB88-vdW and RPBE are single points on those structures. optB88-vdW is close kin to rev-vdW-DF2, so their agreement shows little, and RPBE has no dispersion, so it binds large fragments too weakly. A star marks what is adsorbed. Each fragment is alone in its cell on a clean face, where a film that grows is crowded and rough. Energies are electronic, with no zero-point energy unless they say so. Against 15 barriers of small molecules on Ru, Rh, Ir and NiAl, derived from measurements (three are those of functionals that match molecular beams, one of them RPBE), the mean absolute error was 0.41 eV (46% of the mean size) in rev-vdW-DF2, 0.50 (55%) in r²SCAN+rVV10, 0.35 (39%) in optB88-vdW and 0.16 (18%) in RPBE. On average rev-vdW-DF2 put the 7 from the gas 0.56 eV (77%) too low, the 5 splittings on the surface 0.29 eV (31%) too low and the 3 recombinations 0.28 eV (22%) too high. In rev-vdW-DF2, 29 differences between them of over 0.2 eV (0.87 on average) were 58% off, and 86% had the right sign. So rev-vdW-DF2 missed our pass mark (0.2 eV and 25%, with differences under 50% off and 85% right in sign). RPBE met it. Trends between faces are barely tested. No measured case had a halogen, a precursor or a large ligand, or was on Mo or a silicide. In all 26 whole reactions that were checked against tabulated enthalpies (of metal halides, carbonyls and RuO₄), all four methods put the way from the gaseous precursor to the film too far uphill, by a mean 1.6 to 1.9 eV a molecule (47% to 57% of the mean size). Their spread doesn't show this error, and how it's shared among the steps is unknown."], "members": [{"member": "Co(0001)", "note": "On the lowest proposed path DFT couldn't converge this step's saddle, so the barrier is only an estimate, which may be too high or too low. Co(tmeda)Cl2* is 1.76 eV higher in rev-vdW-DF2 in the lowest pose found with no bond past the usual limit. Co(tmeda)Cl* has a pose 0.29 eV lower in rev-vdW-DF2 that counts as broken, though its Co–Cl distance is only 2.90 Å, so its energy depends on where a bond is taken to end.", "rev-vdW-DF2": 0.05, "r²SCAN+rVV10": 0.21, "optB88-vdW": 0.03, "RPBE": 0.04}, {"member": "CoAl(110)", "note": "On the lowest proposed path DFT couldn't converge this step's saddle, so the barrier is only an estimate, which may be too high or too low. Further bonds part past its top. Co(tmeda)Cl2* has a moment, but r²SCAN+rVV10 would make the whole slab a magnet. So that method ran without spin, and its energy includes rev-vdW-DF2's change with spin, of -0.65 eV. Co(tmeda)Cl2* has a moment in RPBE that differs from rev-vdW-DF2's by over 2 μB, so that energy may include the slab's own magnetism. Co(tmeda)Cl* has a moment, but r²SCAN+rVV10 would make the whole slab a magnet. So that method ran without spin, and its energy includes rev-vdW-DF2's change with spin, of -0.22 eV. The top has a moment, but r²SCAN+rVV10 would make the whole slab a magnet. So that method ran without spin, and its energy includes rev-vdW-DF2's change with spin, of -0.05 eV. ", "rev-vdW-DF2": 0.71, "optB88-vdW": 0.66, "RPBE": 0.62}]}]}